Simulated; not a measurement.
{"formula": "KCdBr2F", "space_group": "P2_1/m", "property": "electric field gradients and quadrupole couplings", "method": {"name": "r²SCAN+rVV10", "program": "dft", "known_error": "In our tests on 74 crystals, 83 quadrupole couplings of various elements lay typically 10% from the measured ones, and within 25% four times in five, though small ones can be far off."}, "notes": ["The gradients are for atoms at rest. Vzz is the tensor's principal value of largest size. A coupling is the size of eQVzz/h, for the isotope's tabulated quadrupole moment Q (Stone, IAEA, INDC(NDS)-0833, 2021). A site's number counts its element's sites in the structure's order.", "The remaining notes are on the crystal's structure and ground state.", "The gap of a halide in r²SCAN+rVV10 is typically 25 to 35% too narrow, by our tests."], "caution": "Some of these results are doubtful; see the notes after them.", "values": {"sites": {"K": {"Vzz_1e21_V_per_m2": 1.56, "asymmetry": 0.5, "isotope": "39K", "quadrupole_coupling_size_MHz": 2.27, "highest_NQR_line_MHz": 1.18}, "Cd": {"Vzz_1e21_V_per_m2": -6.83, "asymmetry": 0.34}, "Br1": {"Vzz_1e21_V_per_m2": -4.96, "asymmetry": 0.85, "Vzz_axis": "at 90° to its shortest bond (to Cd)", "isotope": "79Br", "quadrupole_coupling_size_MHz": 37.0, "highest_NQR_line_MHz": 20.6}, "Br2": {"Vzz_1e21_V_per_m2": -13.3, "asymmetry": 0.56, "Vzz_axis": "at 88° to its shortest bond (to Cd)", "isotope": "79Br", "quadrupole_coupling_size_MHz": 99.0, "highest_NQR_line_MHz": 52.0}, "F": {"Vzz_1e21_V_per_m2": 6.24, "asymmetry": 0.13}}}, "structure": {"cell": {"a": 7.425, "b": 4.106, "c": 9.752, "beta": 113.71}, "sites": [["K", "2e", 0.24, 0.25, 0.1097], ["Cd", "2e", 0.0517, 0.25, 0.6847], ["Br", "2e", 0.2154, 0.25, 0.4756], ["Br", "2e", 0.7026, 0.25, 0.1545], ["F", "2e", 0.9284, 0.25, 0.85]], "relaxed_in": "r²SCAN+rVV10", "starting_structure": "a calculated one from the Alexandria database"}, "ground_state": {"method": "r²SCAN+rVV10", "program": "dft", "energy_above_hull_meV_per_atom": 34, "magnetic_order": "none"}, "notes_on_the_results": {"notes": ["By Löwdin's projections, Br1's p orbital along the axis of Vzz holds 1.89 electrons, and the two across it 1.86 each on average; Br2's p orbital along the axis of Vzz holds 1.95 electrons, and the two across it 1.86 each on average. These counts move charge from anions to cations, so they compare only between sites with like neighbours, and to about 0.03 electron. In our tests an imbalance of under 0.2 electron followed the gradient poorly.", "Where the asymmetry is near 1, Vzz's sign and axis say little."]}, "run_times": {"this_property": ["r²SCAN+rVV10 single point with electric field gradients (10 atoms, 140 k-points): 20 s on 4 vCPUs (Intel Xeon).", "r²SCAN+rVV10 single point (10 atoms, 140 k-points): 31 s on 4 vCPUs (Intel Xeon).", "Together these used 3.4 vCPU-minutes."]}}